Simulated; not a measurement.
{"formula": "CaPtIn2", "space_group": "Cmcm", "property": "Bader charges", "method": {"name": "r²SCAN, with Bader's analysis of the density", "program": "our DFT code", "known_error": "In our tests on over 100 crystals, our DFT code's and VASP's mean charges of an element differed by 0.01 e in the median, and by about 0.3 e at most, in perchlorates, where our DFT code's match a calculation with all the electrons."}, "notes": ["A Bader charge is not an oxidation state: in a salt it's usually smaller, and in an alloy it also counts how the atoms share the space.", "Our own script averages the atoms' charges, and gives any maximum of the density on a bond between two like atoms of a non-metal or metalloid to those atoms.", "Electrons between the atoms, as in an electride, count as an atom's unless the density has a maximum there.", "The values leave out spin–orbit coupling."], "values": {"mean_charges_e": {"Ca": 1.4, "Pt": -1.59, "In": 0.1}, "mean_basin_volumes_Å3": {"Ca": 14.3, "Pt": 28.0, "In": 24.2}}, "structure": {"cell": {"a": 4.426, "b": 10.47, "c": 7.83}, "sites": [["Ca", "4c", 0, 0.0669, 0.25], ["Pt", "4c", 0, 0.783, 0.25], ["In", "8f", 0, 0.3554, 0.0521]], "relaxed_in": "r²SCAN", "starting_structure": "a calculated one from the Materials Project"}, "ground_state": {"method": "r²SCAN", "program": "our DFT code", "energy_above_hull_meV_per_atom": 0, "magnetic_order": "none"}, "run_times": {"this_property": ["Our DFT code, r²SCAN single point with Bader charges (8 atoms, 540 k-points): 14 s on 4 vCPUs (AMD EPYC)."]}}